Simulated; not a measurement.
{"formula": "CsTa3O6(SeO3)2", "space_group": "P-3m1", "property": "point defect", "of": {"defect": "interstitial O"}, "method": {"name": "r²SCAN supercell at one k-point, searched from several starting structures in PBEsol, corrected for its size, and set against HSE06's band edges", "program": "VASP 6.6.1, with our DFT code for the band edges and the permittivity, and pydefect 0.10.1 for the correction"}, "notes": ["Each charge's spin was chosen at a k-point that splits degenerate levels, and in PBEsol unless another came close there, so a higher one may be the true one. Only its likeliest places were calculated, so a lower one may have been missed. Only the nearest neighbours are listed, so longer bonds may be left out. In such a compound of Ta, HSE06's gap may be too wide as well as too narrow, and the levels' depths err with it. The edges' error also passes into the formation energies of charged states, and of those with a shallow or localised carrier.", "The remaining notes are on the crystal's structure and ground state.", "In a wide-gap oxide of Ti, V, Nb, Ta, Mo or W, the gap in r²SCAN is typically 0 to 15% below the measured edge of absorption, by our tests."], "structure": {"cell": {"a": 5.549, "c": 10.662}, "sites": [["Cs", "1a", 0, 0, 0], ["Ta", "1b", 0, 0, 0.5], ["Ta", "2d", "1/3", "2/3", 0.3016], ["Se", "2d", "1/3", "2/3", 0.7501], ["O", "6i", 0.1658, 0.8342, 0.3918], ["O", "6i", 0.4925, 0.5075, 0.8233]], "relaxed_in": "r²SCAN", "starting_structure": "a measured one from the Crystallography Open Database"}, "values": {"host_band_gap_eV": 4.14, "stable_charges": [2, 0, -2], "further_charges_may_be_stable": true, "transition_levels": [{"charges": "+2/0", "above_valence_band_eV": 1.5, "below_conduction_band_eV": 2.65}, {"charges": "0/-2", "above_valence_band_eV": 2.0, "below_conduction_band_eV": 2.14}], "formation_energy_with_fermi_level_at_valence_band_top_eV": {"+2": -0.49, "+1": 1.02, "0": 2.5, "-1": 4.8, "-2": 6.51}, "formation_energy_with_fermi_level_in_mid_gap_eV": 2.37, "growth_for_these_energies": {"favours_the_defect": "most", "chemical_potentials_from_elements_at_0_K_eV": {"O": -1.1}, "in_equilibrium_with": ["O₂ gas at 1000 K and 1 bar"]}, "opposite_growth": {"chemical_potentials_from_elements_at_0_K_eV": {"O": -1.36}, "in_equilibrium_with": ["elemental Se", "solid Cs₃Ta₅O₁₄ from the Materials Project", "solid CsTa₅O₁₃ (structure by analogy)"], "adds_to_formation_energy_eV": 0.26}, "capture_of_a_carrier": {"charge_before": -1, "captures": "hole", "zero_phonon_line_eV": 2.29, "relaxation_energy_eV": null, "mean_phonon_energy_meV": null, "huang_rhys_factor": null, "classical_barrier_to_nonradiative_capture_eV": null, "emission_peak_if_radiative_eV": null, "emission_width_at_300_K_eV": null}}, "ground_state": {"method": "r²SCAN", "program": "our DFT code", "energy_above_hull_meV_per_atom": 0, "magnetic_order": "none"}, "notes_on_the_results": {"notes": ["Charges from +2 to −2 were calculated, in a supercell of 54 atoms whose images lie 9.6 Å apart. There, at one mean-value k-point, away from Γ, VASP relaxed a range of defect structures with PBEsol, and then, with r²SCAN, the best at each charge that the defect held. A relaxation stops, often at its first step in the second functional, once it is predicted to gain under 4 meV more in the first or 8 meV in the second, and that gain is counted. One that runs out of steps may have up to 50 meV left. The size correction (after Kumagai and Oba) uses a static permittivity of 8 to 61 by axis.", "Aligned by the mean electrostatic potential, HSE06's valence-band top lies 0.71 eV below r²SCAN's, and its conduction-band bottom 0.29 eV above r²SCAN's, whose gap is 3.14 eV with the supercell's settings. These values leave out spin–orbit coupling, which narrows the ground state's gap by 0.08 eV. Unless it is said below, a deep level stays put while those edges move, so its depth changes by that edge's shift.", "The level (+2/0) takes more than one electron at once, but there the charge +1 lies 0.02 eV higher, so near that a negative U isn't shown. The level (0/−2) takes more than one electron at once (negative U), and there the charge −1 lies 0.29 eV higher.", "At a charge of −2, it has 2 Ta at 2.02 to 2.05 Å, 1 Se at 2.09 Å and 3 O at 2.26 to 2.39 Å, and one O atom has moved 1.1 Å away from it. At a charge of 0, it has 1 O at 1.50 Å, and one O atom has moved 0.9 Å away from it. At a charge of +2, it has 1 O at 1.46 Å.", "From its element at 0 K, whatever else that would form, it costs 1.10 eV less.", "At a charge of −1 the defect can capture a hole from the valence-band top, which frees 2.29 eV. The energy that the atoms then give to phonons is uncertain, since before they move the captured carrier may lie partly in a band, so it isn't given, and nor is what follows from it. Any error in HSE06's gap passes into these energies. This capture is at the level (0/−1), 2.29 eV above the valence-band top and 1.85 eV below the conduction-band bottom. That isn't among the levels above, since the state at a charge of −1 misses being stable by 0.29 eV where it comes nearest. In that state, with one unpaired electron and 90% of the atoms' spin on two O, it has 2 O at 1.98 to 2.42 Å and 2 Ta at 2.05 Å, and one O atom has moved 1.1 Å away from it. The hole is taken from its band's edge, though by this method it first traps itself in this crystal, by 0.84 eV, which would lower the zero-phonon line by as much.", "At a charge of +2 at least one starting structure didn't settle, or rearranged the whole cell, and is left out. Its structures include those of a second search, for the crystal's doping limits, which chooses its own starting structures and charges. The best structure at a charge of −2 came from the search for a trapped hole, one of whose distortions stays when the hole is taken out. That search wasn't made again from the new structure, so a lower state at a charge of −1 isn't ruled out. Each of those new best structures, as PBEsol had it, was also relaxed at the charges beside its own, which gave a new or lower structure at charges of 0 and −1. Such a structure was kept in place of the first search's only if r²SCAN put it over 0.05 eV lower, both with and without the size correction and the band edges' moves.", "O₂ is taken as no richer than at 1000 K and 1 bar, and all else is at 0 K. With the Fermi level less than 0.25 eV above the valence-band top, or less than 0.89 eV below the conduction-band bottom, its energy is below zero, so it would form until it had pushed the Fermi level back."], "on_the_method": {"known_error": "This sort of defect wasn't checked systematically, but donors' levels deeper than 0.1 eV were 0.4 eV from measured ones on average, and anion vacancies' 0.6 eV; formation energies were 0.5 eV off for Schottky and Frenkel pairs, nearly all in halides, and a like calculation of neutral oxygen vacancies was 0.8 eV off."}}, "run_times": {"this_property": ["Our DFT code, r²SCAN single point (18 atoms, 48 k-points): 10 s on 4 vCPUs (Intel Xeon).", "Our DFT code, HSE06 single point with band energies (18 atoms, 36 k-points, bands at 1 k-point): 47 s on 16 vCPUs (AMD EPYC).", "Our DFT code, r²SCAN single point with band energies (18 atoms, 81 k-points, bands at 4 k-points): 12 s on 4 vCPUs (Intel Xeon).", "Our DFT code, r²SCAN DFPT Γ-point phonons, permittivity and Born charges with their ground state (18 atoms, 48 k-points, further k-points of its own for the field's response): 40 s on 16 vCPUs (AMD EPYC).", "pydefect, finite-size charge corrections, 31 runs: 2 to 7 s each on 4 vCPUs (AMD EPYC), summing to 98 s.", "Its runs, timed or not, include those on the perfect crystal, and any on an element, but not those behind its hull of competing phases."]}}